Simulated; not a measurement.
{"subject": "Diffusion of one Cu adatom on one layer of pseudomorphic Co on Cu(100)", "series": ["Adatoms on one layer of pseudomorphic Co on Cu(100), in which the adatom changes", "Cu adatoms on Cu(100), with a pseudomorphic cap beneath them, in which the cap changes"], "method": {"PBEsol": "Plane-wave PAW in the DFT code, with a cutoff of 420 eV (the middle of a smooth one), 3 × 3 k-points centred on Γ, Gaussian smearing of 0.15 eV extrapolated to zero, and a dipole correction. Spin is collinear, with a free moment. Each site and saddle is converged to 0.03 eV/Å on DFT's own forces, and each saddle's DFT curvature along its path is negative or nearly zero, unless a doubt says otherwise. Forces had an SCF tolerance of 1e-6 eV an atom, which is looser than the default. Each energy had the default, and the program's search for lower electronic states. In a magnetic slab that search keeps the order of the slab's moments.", "r²SCAN+rVV10": "Converged in the same way at its own lattice constant (-0.1%), with a cutoff of 510 eV. Its points began at PBEsol's, and it had no search of its own for other sites or paths.", "RPBE": "Converged in the same way at its own lattice constant (+3.1%), with a cutoff of 420 eV. Its points began at PBEsol's, and it had no search of its own for other sites or paths.", "search": "The learned potential PET-OMat-S v1.0.0, corrected to this case's 16 PBEsol points, proposed the structures. From 5 unlike places it found 1 site and traced 1 path between sites, and 2 exchanges with one surface atom, of which DFT followed the lowest if it came within about 0.6 eV of the hops. Every energy here is DFT's, but which sites a saddle joins, and the stability of each point in other directions, rest on that corrected potential.", "left_out": "The energies have no zero-point or thermal part, and no spin–orbit coupling. The cell is neutral, and the surface has no defects but those named."}, "known_errors": ["No measurement on a strained, capped, alloyed or partly covered metal was compared. Against 87 measured barriers on flat faces, mostly of metals, r²SCAN+rVV10's median error is 26% (0.08 eV), more often too high than too low, which misses our mark of 20%. Between cases that share an adatom or a substrate and differ by over 0.1 eV, it has the right order in 169 of 186 pairs, with a mean error of 47% of the mean difference. The measurements have errors too, and those of different laboratories sometimes differ severalfold. On the 67 that all three have, the median errors are 25% in r²SCAN+rVV10, 26% in PBEsol and 19% in RPBE.", "Against 26 measured adsorption energies of metal atoms, nearly all on metals, r²SCAN+rVV10's median error is 26% (0.53 eV; always guessing the measured median gives 15%), and it binds too strongly in 21. That misses our mark of 10%.", "A harder search from other starts, begun on another potential, was made for 24 random cases of this sort. It changed none of 31 barriers by over 0.03 eV, and 2 more had a value in only one of the searches. Rearranged structures are only met by chance, and it met one over 0.1 eV below the usual search's lowest in 1 of those cases. In one its lowest site was 1.6 eV (20%) higher.", "In 15 random cases on flat metals, two more layers with a finer k-mesh and more vacuum changed barriers by a mean of 0.01 eV (2% of their mean size) and at most 0.03 eV, and adsorption energies by a mean of 0.04 eV (1% or less of their mean size) and at most 0.14 eV. In 1 case the larger cell gave no barrier. In one more the two cells' lowest sites were unlike structures, 2.8 eV apart.", "In 11 random cases on flat metals, a wider cell changed barriers by a mean of 0.01 eV (3% of their mean size) and at most 0.07 eV, and adsorption energies by a mean of 0.04 eV (1% of their mean size) and at most 0.11 eV. In one more the two cells' lowest sites were unlike structures, 1.1 eV apart."], "meanings": "An adsorption energy is from the clean slab and the free atom, and is negative where the atom binds. A barrier for hopping is the highest saddle on the lowest route that was found from the adatom's lowest site to a copy of it, less that site's energy. A structure counts as rearranged, and not as a site, if an atom of the slab has left its place, or if the adatom lies over 2 Å below where it would touch the slab from above (by covalent radii). In an exchange the adatom takes a surface atom's place, and that atom becomes the adatom. Its barrier also counts from the lowest site.", "doubts": ["Some of these results are doubtful; see the notes after them."], "energies_eV": {"barrier for hopping, in the easiest direction": {"PBEsol": 0.608, "r²SCAN+rVV10": 0.616, "RPBE": 0.497}, "barrier for exchange with a surface atom": {"PBEsol": 0.359, "r²SCAN+rVV10": 0.849, "RPBE": 0.336}, "adsorption energy": {"PBEsol": -3.852, "r²SCAN+rVV10": -3.657, "RPBE": -2.938}}, "agreement_between_methods": ["The barrier for hopping spans 0.119 eV among these 3 methods, or 21% of their mean size.", "The adsorption energy spans 0.914 eV among these 3 methods, or 26% of their mean size.", "Of the easiest hop and exchange, the easiest hop is lower in r²SCAN+rVV10, while exchange is lower in PBEsol and RPBE.", "They agree on the sign of each energy that more than one of them gives."], "rates_per_second": {"about": "At 25, 100, 250 and 400 °C, for crossing one copy of that saddle from the site that its barrier counts from, by transition-state theory with no tunnelling or recrossing. Every method takes PBEsol's prefactors, which treat the adatom alone, on a held slab, as a quantum harmonic oscillator. The prefactors haven't been checked against measurements, and an error of 0.1 eV in a barrier changes a rate 49-fold at 25 °C and 5.6-fold at 400 °C.", "hopping, in the easiest direction": {"prefactor": "3.5e12, 3.5e12, 3.5e12, 3.5e12 (from vibrations of 4.0, 4.0 and 4.9 THz at the site, and 3.9 and 5.7 THz across the saddle)", "PBEsol": "1.9e2, 2.2e4, 4.9e6, 9.8e7", "r²SCAN+rVV10": "1.4e2, 1.7e4, 4.1e6, 8.5e7", "RPBE": "1.4e4, 6.8e5, 5.7e7, 6.6e8", "fastest_over_slowest": "1.0e2, 40, 14, 7.8"}, "exchange with a surface atom": {"prefactor": "3.5e12, 3.5e12, 3.5e12, 3.5e12 (assumed to be that for hopping in the easiest direction, so these rates may be tenfold off or more)", "PBEsol": "3.0e6, 5.0e7, 1.2e9, 7.2e9", "r²SCAN+rVV10": "1.6e-2, 1.2e1, 2.3e4, 1.5e6", "RPBE": "7.3e6, 1.0e8, 2.0e9, 1.1e10", "fastest_over_slowest": "4.7e8, 8.5e6, 8.7e4, 6.9e3"}}, "routes_in_PBEsol": {"barrier for hopping, in the easiest direction": "Routes of this height span the whole plane. On the corrected potential one of them has 1 move, of 2.5 Å, and advances by (0.0, -2.5) Å.", "barrier for exchange with a surface atom": "On the corrected potential the Co atom that is pushed out ends 3.8 Å from where the adatom was."}, "sites_and_saddles_in_PBEsol": {"lowest site": {"place": "a fourfold hollow", "nearest_neighbours_A": "3 Co at 2.38, 1 Co at 2.39", "height_over_the_clean_slab's_outermost_atom_A": 1.48, "most_displaced_atom_of_the_slab": "Co, by 0.11 Å", "adatom's_Bader_charge_e": -0.09, "adatom's_Hirshfeld_moment_muB_along_the_top_layer's": 0.1, "change_in_the_work_function_eV": -0.14, "atoms_around_the_adatom_A": "Cu 0.00 0.00 0.00; Co 1.32 1.33 -1.46; Co 1.32 -1.34 -1.46; Co -1.34 1.32 -1.46; Co -1.34 -1.33 -1.46; Cu -0.01 -0.01 -3.15; Cu 2.51 -0.01 -3.22; Cu -0.01 2.51 -3.22; Cu -0.01 -2.53 -3.22; Cu -2.53 -0.01 -3.22"}, "saddle of the hop": {"energy_over_the_lowest_site_eV": 0.608, "place": "a bridge", "nearest_neighbours_A": "2 Co at 2.27", "height_over_the_clean_slab's_outermost_atom_A": 1.73, "most_displaced_atom_of_the_slab": "Co, by 0.14 Å", "adatom's_Bader_charge_e": -0.01, "adatom's_Hirshfeld_moment_muB_along_the_top_layer's": 0.09, "change_in_the_work_function_eV": -0.28, "adatom's_rough_share_of_the_motion_along_the_path": 0.94, "atoms_around_the_adatom_A": "Cu 0.00 0.00 0.00; Co 1.39 0.00 -1.80; Co -1.39 0.00 -1.80; Co 1.26 2.48 -1.69; Co -1.26 2.48 -1.69; Co -1.26 -2.48 -1.69; Co 1.26 -2.48 -1.69; Cu 0.00 1.26 -3.47; Cu 0.00 -1.26 -3.47; Co 3.78 0.00 -1.76; Co -3.78 0.00 -1.76"}, "saddle of the exchange": {"energy_over_the_lowest_site_eV": 0.359, "nearest_neighbours_A": "2 Co at 2.30, 1 Co at 2.33, 1 Cu at 2.50, 1 Co at 2.57", "height_over_the_clean_slab's_outermost_atom_A": 0.79, "most_displaced_atom_of_the_slab": "Co, by 1.29 Å, with its neighbours 2 Co at 2.22, 1 Cu at 2.33, 1 Cu at 2.36, 1 Co at 2.45 Å", "adatom's_Bader_charge_e": -0.14, "adatom's_Hirshfeld_moment_muB_along_the_top_layer's": 0.09, "change_in_the_work_function_eV": 0.06, "adatom's_rough_share_of_the_motion_along_the_path": 0.43, "atoms_around_the_adatom_A": "Cu 0.00 0.00 0.00; Co 1.97 -0.92 -0.76; Co -0.92 1.97 -0.76; Co -1.63 -1.63 -0.26; Cu 0.45 0.45 -2.42; Co 1.74 1.74 -0.76; Cu 0.42 -2.03 -2.40; Cu -2.03 0.42 -2.40; Co -3.56 -0.65 -0.75; Co -0.65 -3.56 -0.75; Co 1.76 -3.36 -0.80; Co -3.36 1.76 -0.80; Cu -2.08 -2.08 -2.53; Cu 0.46 2.96 -2.55; Cu 2.96 0.46 -2.55"}, "end of the exchange": {"nearest_neighbours_A": "1 Co at 2.40, 1 Cu at 2.45, 2 Cu at 2.52, 1 Cu at 2.54, 2 Co at 2.57, 2 Co at 2.73", "height_over_the_clean_slab's_outermost_atom_A": 0.07, "most_displaced_atom_of_the_slab": "Co, by 2.32 Å, with its neighbours 1 Co at 2.18, 2 Co at 2.27, 1 Cu at 2.40 Å", "place": "in the place of the atom that it pushed out", "adatom's_Bader_charge_e": -0.06, "adatom's_Hirshfeld_moment_muB_along_the_top_layer's": 0.0, "change_in_the_work_function_eV": -0.15, "atoms_around_the_adatom_A": "Cu 0.00 0.00 0.00; Co -1.51 -1.50 1.11; Cu 1.18 1.18 -1.79; Cu 1.17 -1.34 -1.78; Cu -1.34 1.17 -1.78; Cu -1.37 -1.37 -1.65; Co 2.56 -0.10 -0.07; Co -0.10 2.56 -0.07; Co 0.03 -2.73 -0.03; Co -2.73 0.03 -0.03; Co 2.42 2.43 -0.08; Co 2.42 -2.63 -0.09; Co -2.63 2.42 -0.09; Cu -0.10 -0.10 -3.57; Co -2.82 -2.82 -0.04"}}, "clean_surface": {"work_function_eV": {"PBEsol": 4.96, "r²SCAN+rVV10": 4.82, "RPBE": 4.54}, "top_layer's_d_band_centre_from_the_Fermi_level_eV": {"PBEsol": {"Co": -1.38}}, "largest_Hirshfeld_moment_of_an_atom_muB": {"PBEsol": 1.8, "r²SCAN+rVV10": 2.04, "RPBE": 1.9}}, "free_atom": {"moment_muB": {"PBEsol": 1.0, "r²SCAN+rVV10": 1.0, "RPBE": 1.0}}, "notes_on_the_results": {"doubts": ["For the saddle of the exchange, the program warned in r²SCAN+rVV10 that it couldn't confirm the electronic state as the lowest."]}, "run_times": ["r²SCAN+rVV10 relaxation of a bulk metal in the DFT code (1 atoms): 8 s on 8 vCPUs (AMD EPYC).", "r²SCAN+rVV10 relaxation of a clean slab (80 atoms): 4,000 s on 16 vCPUs (AMD EPYC).", "PBEsol relaxation of a bulk metal in the DFT code (1 atoms): 7 s on 8 vCPUs (AMD EPYC).", "PBEsol relaxation of a clean slab, 2 runs (80 atoms): 44 to 218 s each on 16 vCPUs (AMD EPYC).", "search for sites and paths on the learned potential PET-OMat-S v1.0.0 (81 atoms): 95 s on 8 vCPUs (AMD EPYC).", "PBEsol single points that steer the search in the DFT code, 4 runs (81 atoms): 60 to 116 s each on 16 vCPUs (AMD EPYC).", "search for sites and paths on the learned potential PET-OMat-S v1.0.0, corrected to the DFT points so far, 2 runs (81 atoms): 111 to 114 s each on 8 vCPUs (AMD EPYC, Intel Xeon).", "PBEsol points that settle a minimum, and its search for lower states, in the DFT code, 2 runs (81 atoms): 262 to 347 s each on 16 vCPUs (AMD EPYC).", "PBEsol points that settle a saddle, and its search for lower states, in the DFT code, 2 runs (81 atoms): 308 to 313 s each on 16 vCPUs (AMD EPYC).", "PBEsol single point of a clean slab, with the search for lower states, in the DFT code (80 atoms): 221 s on 16 vCPUs (AMD EPYC).", "PBEsol states of a free atom in the DFT code (1 atoms): 11 s on 8 vCPUs (AMD EPYC).", "PBEsol single points for the adatom's vibrations in the DFT code, 2 runs (81 atoms): 275 to 285 s each on 16 vCPUs (AMD EPYC).", "r²SCAN+rVV10 single point of a clean slab, with the search for lower states, in the DFT code (80 atoms): 2,545 s on 16 vCPUs (AMD EPYC).", "r²SCAN+rVV10 states of a free atom in the DFT code (1 atoms): 30 s on 8 vCPUs (AMD EPYC).", "r²SCAN+rVV10 points that settle a minimum, and its search for lower states, in the DFT code (81 atoms): 3,805 s on 16 vCPUs (AMD EPYC).", "r²SCAN+rVV10 points that settle a saddle, and its search for lower states, in the DFT code, 2 runs (81 atoms): 8,388 to 8,440 s each on 16 vCPUs (AMD EPYC).", "RPBE relaxation of a bulk metal in the DFT code (1 atoms): 6 s on 8 vCPUs (AMD EPYC).", "RPBE relaxation of a clean slab, 2 runs (80 atoms): 89 to 459 s each on 16 vCPUs (AMD EPYC).", "RPBE single point of a clean slab, with the search for lower states, in the DFT code (80 atoms): 403 s on 16 vCPUs (AMD EPYC).", "RPBE states of a free atom in the DFT code (1 atoms): 11 s on 8 vCPUs (AMD EPYC).", "RPBE points that settle a minimum, and its search for lower states, in the DFT code (81 atoms): 664 s on 16 vCPUs (AMD EPYC).", "RPBE points that settle a saddle, and its search for lower states, in the DFT code, 2 runs (81 atoms): 675 to 993 s each on 16 vCPUs (AMD EPYC)."]}